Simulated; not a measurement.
{"formula": "Li3Zn2SbO6", "space_group": "C2/m", "property": "point defect", "of": {"defect": "Mg on Li's site", "site": ["Li", "4g", 0, 0.329, 0]}, "method": {"name": "HSE06 supercell at one k-point, with the atoms held where r²SCAN left them after a search in PBEsol, and corrected for its size", "program": "VASP 6.6.1, with our DFT code for the band gap and the permittivities, and pydefect 0.10.1 for the correction"}, "notes": ["Charges from +1 to −1 were calculated, in a supercell of 96 atoms whose images lie 10.4 Å apart. There, at one mean-value k-point, away from Γ, VASP relaxed twelve defect structures with PBEsol, and then, with r²SCAN, the best at each charge that the defect held. A relaxation stops, often at its first step in the second functional, once it is predicted to gain under 4 meV more in the first or 8 meV in the second, and that gain is counted. One that runs out of steps may have up to 50 meV left. The size correction (after Kumagai and Oba) uses a static permittivity of 14 to 25 by axis. Of two sites it is on the one that is lowest at a charge of +1, by 0.06 eV in PBEsol. Its other charges were started only there, and on another site its levels may differ.", "VASP then ran HSE06 on three of the defect's structures and on the perfect cell, with the atoms held. Those are the states that were stable in r²SCAN or might become so, and the hybrid hasn't tested any other charge. The valence-band top is the perfect cell's highest level, moved by r²SCAN's step from its k-point to the true top, and the gap of 4.5 eV is HSE06's by our DFT code. These values leave out spin–orbit coupling, which hardly changes the ground state's gap.", "This Mg has its usual valence at a charge of +1, so at −1 the last electrons may be trapped on the host's atoms beside it, or lie in its own 3s shell. Only the nearest neighbours are listed, so longer bonds may be left out.", "The remaining notes are on the crystal's structure and ground state.", "The gap in r²SCAN is typically 20 to 30% too narrow, by our tests."], "caution": "Some of these results are doubtful; see the notes after them.", "structure": {"cell": {"a": 5.246, "b": 9.035, "c": 5.181, "beta": 110.21}, "sites": [["Li", "2a", 0, 0, 0], ["Li", "4g", 0, 0.329, 0], ["Zn", "4h", 0, 0.1664, 0.5], ["Sb", "2d", 0, 0.5, 0.5], ["O", "4i", 0.263, 0, 0.7284], ["O", "8j", 0.235, 0.3425, 0.7356]], "relaxed_in": "r²SCAN", "starting_structure": "a calculated one from the Materials Project"}, "values": {"host_band_gap_eV": 4.55, "stable_charges": null, "transition_levels": [{"charges": "+1/-1", "above_valence_band_eV": null, "below_conduction_band_eV": null}]}, "ground_state": {"method": "r²SCAN", "program": "our DFT code", "energy_above_hull_meV_per_atom": 13, "magnetic_order": "none"}, "notes_on_the_results": {"notes": ["As the Fermi level rises through the gap, the defect's charge seems to go from +1 to −1. (+1/−1) isn't settled: at a charge of 0, the study in r²SCAN, with self-interaction taken out, traps its electron, and the hybrid binds it less than that study does, and by under 0.6 eV if at all, on a structure from that study. Whatever that state's energy, the charges +1 and −1 cross 4.41 eV above the valence-band top and 0.14 eV below the conduction-band bottom, so the donor level is at least that deep. The charge of −1 may not be stable at all, since the state at a charge of 0 may lie lower.", "Counting from the valence-band top, the study from r²SCAN's energies, in the same gap, has (+1/0) at 4.11 eV. That study's energy at a charge of 0 isn't plain r²SCAN's, whose self-interaction tends to spread a carrier. The trapped electron's energy is taken from its orbital, as calculated in the same structure without that carrier. Not all of that study's levels are settled.", "At a charge of +1, it has 6 O at 2.09 to 2.14 Å, where Li had 6 O at 2.14 to 2.21 Å. At a charge of −1, it has 6 O at 1.94 to 2.15 Å, where Li had 6 O at 2.14 to 2.21 Å.", "With self-interaction taken out, the study in r²SCAN traps an electron 0.44 eV from the conduction-band bottom, at a charge of 0. Methods can differ by half an eV or more on such a carrier, even on one structure.", "At a charge of −1 the extra electrons spread widely from each of the search's usual starting structures that settled in PBEsol, whose conduction band lies too low. So four distorted starting structures were relaxed again at a k-point where that band lies 0.59 eV higher. The lowest structure that kept those electrons localised was relaxed in r²SCAN at the usual k-point, and kept them there too.", "These further numbers aren't settled. A state at a charge of 0 isn't counted, since a carrier is bound less than in r²SCAN with its self-interaction taken out. If it is counted, then by HSE06's own states, at +1, 0 and −1, (+1/0) lies 0.31 eV inside the conduction band.", "No starting structure put a second electron into the first one's distortion, so a state with two may lie lower than any here, which would deepen its level or add one.", "HSE06 often makes so wide a gap too narrow, by a few tenths of an eV or, in the widest, by over 2 eV, so levels may lie further from one edge or both than is given, and one just inside the true gap may be missed."], "on_the_method": {"known_error": "Twenty donors' levels were 0.13 eV from measured ones on average, but the eight deeper than 0.1 eV were 0.3 off and the worst 1.2."}}, "run_times": {"this_property": ["Our DFT code, r²SCAN single point (12 atoms, 100 k-points): 9 s on 4 vCPUs (AMD EPYC).", "Our DFT code, HSE06 single point with band energies (12 atoms, 40 k-points, bands at 2 k-points): 23 s on 16 vCPUs (AMD EPYC).", "Our DFT code, r²SCAN single point with band energies (12 atoms, 180 k-points, bands at 4 k-points): 12 s on 4 vCPUs (AMD EPYC).", "Our DFT code, r²SCAN DFPT Γ-point phonons, permittivity and Born charges with their ground state (12 atoms, 100 k-points, further k-points of its own for the field's response): 21 s on 16 vCPUs (AMD EPYC).", "pydefect, finite-size charge corrections, 17 runs: 2 to 3 s each on 4 vCPUs, summing to 35 s.", "Its runs, timed or not, include those on the perfect crystal, and the semilocal search for the defect's structures."]}}